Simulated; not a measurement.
{"formula": "Sr6SeS5", "space_group": "C2/m", "property": "point defect", "of": {"defect": "Sr vacancy", "site": ["Sr", "8j", 0.2464, 0.3306, 0.7477]}, "method": {"name": "HSE06 supercell at one k-point, with the atoms held where r²SCAN+rVV10 left them after a search in PBEsol, and corrected for its size", "program": "VASP 6.6.1, with our DFT code for the band gap and the permittivities, and pydefect 0.10.1 for the correction", "known_error": "This sort of defect wasn't checked systematically, but donors' levels deeper than 0.1 eV were 0.3 eV from measured ones on average, and anion vacancies' 0.5 eV; it binds localised holes less deeply than our study in r²SCAN, by up to 2 eV in the widest gaps."}, "notes": ["At a charge of 0 or above, the vacancy's holes can bond the anions around it in many ways. So further starting structures brought those anions together, or moved one towards the empty site. The most promising new structures, if any, were also relaxed in r²SCAN+rVV10, and count where it finds them clearly lower. A still lower one isn't ruled out.", "Only the nearest neighbours are listed, so longer bonds may be left out.", "The remaining notes are on the crystal's structure and ground state.", "The gap in r²SCAN+rVV10 is typically 20 to 30% too narrow, by our tests."], "caution": "Some of these results are doubtful; see the notes after them.", "structure": {"cell": {"a": 7.416, "b": 12.844, "c": 7.414, "beta": 109.48}, "sites": [["Sr", "4i", 0.2543, 0, 0.7466], ["Sr", "8j", 0.2464, 0.3306, 0.7477], ["Se", "2a", 0, 0, 0], ["S", "2d", 0, 0.5, 0.5], ["S", "4g", 0, 0.3333, 0], ["S", "4h", 0, 0.1659, 0.5]], "relaxed_in": "r²SCAN+rVV10", "starting_structure": "a calculated one from the Alexandria database"}, "values": {"host_band_gap_eV": 3.35, "stable_charges": [2, -2], "transition_levels": [{"charges": "+2/-2", "above_valence_band_eV": 0.84, "below_conduction_band_eV": 2.51}]}, "ground_state": {"method": "r²SCAN+rVV10", "program": "our DFT code", "energy_above_hull_meV_per_atom": 4, "magnetic_order": "none"}, "notes_on_the_results": {"notes": ["Charges from +4 to −2 were calculated, in a supercell of 48 atoms whose images lie 11.3 Å apart. There, at one mean-value k-point, away from Γ, VASP relaxed 68 defect structures with PBEsol, and then, with r²SCAN+rVV10, the best at each charge that the defect held. A relaxation stops, often at its first step in the second functional, once it is predicted to gain under 4 meV more in the first or 8 meV in the second, and that gain is counted. One that runs out of steps may have up to 50 meV left. The size correction (after Kumagai and Oba) uses a static permittivity of 10.3. Of two sites it is on the one that is lowest at a charge of −2, by 0.06 eV in PBEsol. Its other charges were started only there, and on another site its levels may differ.", "VASP then ran HSE06 on eight of the defect's structures and on the perfect cell, with the atoms held. Those are the states that were stable in r²SCAN or might become so, and the hybrid hasn't tested any other charge. The valence-band top is the perfect cell's highest level, moved by r²SCAN's step from its k-point to the true top, and the gap of 3.4 eV is HSE06's by our DFT code.", "As the Fermi level rises through the gap, the defect's charge goes from +2 to −2. (+2/−2) lies 0.84 eV above the valence-band top and 2.51 eV below the conduction-band bottom. It takes more than one electron at once (negative U), and there the charge +1 lies 0.26 eV higher, 0 lies 0.17 eV higher and −1 lies 0.19 eV higher.", "Counting from the valence-band top, the study from r²SCAN+rVV10's energies, in the same gap, has (+2/−1) unsettled at 0.64 eV; (−1/−2) at 1.14 eV. That study's energy at a charge of −1 isn't plain r²SCAN's, whose self-interaction tends to spread a carrier. The trapped hole's energy is taken from its orbital, as calculated in the same structure without that carrier.", "At a charge of −2, its 5 nearest S (at first 2.99 to 3.04 Å away) move about 0.15 Å outwards, and its nearest Se (at first 3.07 Å away) moves about 0.05 Å outwards. At a charge of +2, one Se atom nearby moves 2.6 Å, into the empty site, and then has 2 S at 2.30 Å.", "With self-interaction taken out, the study in r²SCAN traps a hole 1.14 eV from the valence-band top, at a charge of −1. Methods can differ by half an eV or more on such a carrier, even on one structure.", "HSE06 often makes so wide a gap too narrow, by a few tenths of an eV or, in the widest, by over 2 eV, so levels may lie further from one edge or both than is given, and one just inside the true gap may be missed."]}, "run_times": {"this_property": ["Our DFT code, r²SCAN single point, 2 runs (12 atoms): 9 s (3×3×3 k-mesh) and 21 s (5×5×5 k-mesh) on 4 vCPUs (AMD EPYC).", "Our DFT code, r²SCAN single point with band energies (12 atoms, 3×3×3 k-mesh, bands at 77 k-points): 9 s on 16 vCPUs (AMD EPYC).", "Our DFT code, r²SCAN single point with band energies, 2 runs (12 atoms, 3×3×3 k-mesh): 11 s (bands at 17 k-points) and 13 s (bands at 18 k-points) on 4 vCPUs (AMD EPYC).", "Our DFT code, HSE06 single point with band energies, 2 runs (12 atoms, 3×3×3 k-mesh): 45 s (bands at 3 k-points) and 54 s (bands at 1 k-point) on 16 vCPUs (AMD EPYC).", "Our DFT code, r²SCAN single point with band energies (12 atoms, 4×4×4 k-mesh, bands at 4 k-points): 11 s on 4 vCPUs (AMD EPYC).", "Our DFT code, r²SCAN DFPT Γ-point phonons, permittivity and Born charges with their ground state (12 atoms, 3×3×3 k-mesh, further k-points of its own for the field's response): 36 s on 16 vCPUs (AMD EPYC).", "pydefect, finite-size charge corrections, 71 runs: 1 to 3 s each on 4 vCPUs, summing to 2.5 min.", "Its runs, timed or not, include those on the perfect crystal, and the semilocal search for the defect's structures."]}}